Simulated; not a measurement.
{"step": "SiHCl3* → SiHCl2* + Cl*", "covered_by": "iPr-amd*, 2 in the cell, or 1.3 a nm²", "abbreviations": {"iPr-amd": "N,N'-diisopropylacetamidinate, C8H17N2"}, "face": "NiSi(111)", "about": "Part of a network of reactions for the thermal atomic layer deposition of NiSi on itself. The slab was cut from the crystal at rev-vdW-DF2's lattice (a = 5.156, b = 3.364, c = 5.600 Å), and is 8.2 Å thick, with its lowest 57% of atoms held and Ni and Si outermost. In rev-vdW-DF2 it had the lowest surface energy, by only 1 to 3%, of 39 endings of 9 low-index faces that aren't polar, each in its smallest cell, at chemical potentials midway between those of the film's equilibria with its two neighbouring solids. In rev-vdW-DF2's tests of this slab with Cl, CO and an adatom, a finer k-mesh than the energies' moved an energy of adsorption by up to 0.01 eV (0.8%), a wider cell (where the site was the same) by 0.009 eV (0.7%), and more held layers by 0.03 eV (2.3%), where the percentages are of those energies' mean size.", "method": "Plane-wave PAW DFT in our DFT code. rev-vdW-DF2 made the structures and vibrations, from starts that learned potentials proposed, and r²SCAN+rVV10, optB88-vdW and RPBE are single points on those structures. optB88-vdW is close kin to rev-vdW-DF2, so their agreement shows little. RPBE has no dispersion, so it binds large fragments too weakly, to the slab and to each other. A star marks what is adsorbed. Energies are electronic, with no zero-point energy unless they say so. PET-MAD ran with D3 dispersion. The slab is Ni56Si64, with its lowest 68 atoms held, in a cell of 1.54 nm² by 27.5 Å, with a dipole correction. Its k-mesh is 2×2 shifted for structures and 3×3 shifted for energies, which are extrapolated from a Gaussian smearing of 0.2 eV. Each energy had a search for lower electronic states. rev-vdW-DF2's also tested for a magnet, and the other methods have spin only where it found one. In a bond or a structure the slab's atoms are marked (s) and the layer's (l), and z is from the slab's highest atom under the layer alone. Atoms count as bonded within 1.22 times the sum of their covalent radii plus 0.1 Å, and hollows of different stacking aren't told apart. Wavenumbers are with the slab held still, so by the reduced mass the stretch of a bond to one of its atoms is too low, by up to about half where that atom is much the lighter. The layer is held still too, so the stretch of a heavy atom's bond to one of its light atoms can be several times too low. The layer's copies are spectators, and whatever the equation names is added to them. Every structure has that same count, which stay whole on the slab but are arranged anew, and its energy is taken against the layer alone, as its own search arranged it, which needn't be the lowest way. What is added can squeeze the spectators into the rest of a small cell, which can cost more than on a wide face at this coverage. Only a metal atom that is added, bare or in a complex, may bond to spectators, and not if one of its ligands is their like. Any other bond to one counts as another species, and so as another step. Whether such a layer would form, or last at a process's temperature, isn't tested here. Each reactant and product is at its lowest found, in a cell of its own with the whole layer. But SiHCl3* was sought by landing the free molecule, so a lower form may lie behind a barrier. A path may pass through such a form, and the values still count from the given one.", "the_layer_alone_in_rev-vdW-DF2": {"copies_by_their_bonds": {"N to 1 Ni; N to 1 Si": 2}}, "search": "The learned potential PET-MAD began 18 scans and 40 guesses with the bonds half made, tried tops in 64 further arrangements of the spectators, and refined the lowest. DFT tried 3 of its lowest paths, and a lower one may exist. Moves between sites, of the spectators too, are taken to be faster than the step.", "known_errors": ["Against 15 barriers of small molecules on Ru, Rh, Ir and NiAl, derived from measurements (three are those of functionals that match molecular beams, one of them RPBE), the mean absolute error was 0.41 eV (46% of the mean size) in rev-vdW-DF2, 0.50 (55%) in r²SCAN+rVV10, 0.35 (39%) in optB88-vdW and 0.16 (18%) in RPBE. On average rev-vdW-DF2 put the 7 from the gas 0.56 eV (77%) too low, the 5 splittings on the surface 0.29 eV (31%) too low and the 3 recombinations 0.28 eV (22%) too high. In rev-vdW-DF2, 29 differences between them of over 0.2 eV (0.87 on average) were 58% off, and 86% had the right sign. So rev-vdW-DF2 missed our pass mark (0.2 eV and 25%, with differences under 50% off and 85% right in sign). RPBE met it. Trends between faces are barely tested. No measured case had a halogen, a precursor or a large ligand, or was on Mo or a silicide.", "That check is of clean faces. Among spectators only two values were checked, water's binding among O on Ru and CO's barrier to burning among O on Rh (with 0.44 of a layer, against the measured 0.5), and the mean absolute error was 0.18 eV (20% of the mean size) in rev-vdW-DF2, 0.33 (37%) in r²SCAN+rVV10, 0.18 (21%) in optB88-vdW and 0.27 (30%) in RPBE. These are too few for a pass.", "A lower arrangement may exist. A fragment that is no step's reactant has seldom had such a start.", "Of 161 random states and tops on covered faces, a search twice as long from another seed found one lower by over 0.1 eV for 29 (18%), by 1.12 eV at most, and only a higher one for 25. It found one for 1 of the 2 that had none.", "In 14 random cases with no spin in the narrower cells, VASP's r²SCAN+rVV10 gave the saddles' heights over their two ends within 0.008 eV of this program's on average (1.0% of their mean size), and 0.04 eV at worst."], "outcome": "The top is a saddle that was converged on DFT's forces, with a negative curvature along its mode. DFT relaxations from its two sides gave the structures before and after it. Those could stop at 0.05 eV/Å, so either may be a shelf and no true minimum.", "top_above_the_reactants_eV": {"covered": {"rev-vdW-DF2": 1.14, "r²SCAN+rVV10": 1.36, "optB88-vdW": 1.2, "RPBE": 1.74, "range": "0.60 eV, 44% of their mean size (0.22 eV without RPBE)"}}, "top_above_the_free_molecule_eV": {"covered": {"rev-vdW-DF2": 0.66, "r²SCAN+rVV10": 0.85, "optB88-vdW": 0.55, "RPBE": 2.22, "range": "1.67 eV, 156% of their mean size (0.30 eV without RPBE)", "signs": "agree"}}, "top_above_the_products_eV": {"covered": {"rev-vdW-DF2": 2.43, "r²SCAN+rVV10": 2.87, "optB88-vdW": 2.48, "RPBE": 2.49, "range": "0.44 eV, 17% of their mean size (0.44 eV without RPBE)"}}, "reaction_energy_eV": {"covered": {"rev-vdW-DF2": -1.29, "r²SCAN+rVV10": -1.51, "optB88-vdW": -1.28, "RPBE": -0.75, "range": "0.76 eV, 63% of their mean size (0.23 eV without RPBE)", "signs": "agree"}, "clean": {"rev-vdW-DF2": -1.39, "r²SCAN+rVV10": -1.56, "optB88-vdW": -1.38, "RPBE": -1.21}}, "rates": {"about": "By transition-state theory, at kT/h over the highest in free energy of the top and the two sides, with no tunnelling, diffusion or count of equivalent paths. Where two fragments meet, a constant is per site, and is to be multiplied by both coverages. The adsorbate's atoms vibrate harmonically on a rigid slab, with imaginary modes and those under 50 cm⁻¹ raised to that, which understates the entropy of what is loosely bound. They leave out the layer's own vibrations and the entropy of its arrangements.", "°C": [200, 300, 400], "forward": {"rev-vdW-DF2_zero_point_change_to_the_top_eV": -0.1, "rev-vdW-DF2_prefactor_over_the_top_at_300_°C_per_s": "2.4e+12", "log10_rate_constant_per_s": {"rev-vdW-DF2": [1.2, 3.2, 4.6], "r²SCAN+rVV10": [-1.1, 1.3, 3.0], "optB88-vdW": [0.6, 2.7, 4.2], "RPBE": [-5.2, -2.1, 0.1], "range": [6.4, 5.3, 4.5], "range_without_RPBE": [2.3, 1.9, 1.6]}}, "backward": {"rev-vdW-DF2_zero_point_change_to_the_top_eV": -0.08, "rev-vdW-DF2_prefactor_over_the_top_at_300_°C_per_s": "1.2e+13", "log10_rate_constant_per_s": {"rev-vdW-DF2": [-12.0, -7.6, -4.5], "r²SCAN+rVV10": [-16.7, -11.4, -7.8], "optB88-vdW": [-12.5, -8.0, -4.8], "RPBE": [-12.7, -8.1, -4.9], "range": [4.7, 3.8, 3.3], "range_without_RPBE": [4.7, 3.8, 3.3]}}, "from_the_gas": {"about": "Of an ideal gas that is trapped at every collision, and then either leaves or takes this step, on 15 sites a nm². It assumes a free way to where the path begins, which may be a ready hole in the layer, so the real chance may be orders of magnitude lower.", "collisions_per_site_and_s_at_10_Pa": [6900.0, 6300.0, 5800.0], "log10_chance_per_collision_if_the_way_in_is_free": {"rev-vdW-DF2": [-10.3, -9.0, -8.0], "r²SCAN+rVV10": [-12.3, -10.6, -9.4], "optB88-vdW": [-9.1, -8.0, -7.2], "RPBE": [-26.8, -22.6, -19.7], "range": [17.7, 14.6, 12.5], "range_without_RPBE": [3.2, 2.6, 2.2]}}}, "in_rev-vdW-DF2": {"apart": {"SiHCl3*": "it lies clear of the slab", "Cl*": "Cl to 1 Si", "SiHCl2*": "Si to 1 Si"}, "along_the_path": {"before": {"eV_against_the_top_on_the_structures_mesh": -1.13, "parting_Si2–Cl4_Å": 2.06, "bonded": "it lies clear of the slab"}, "top": {"eV_against_the_top_on_the_structures_mesh": 0.0, "parting_Si2–Cl4_Å": 2.5, "bonded": "Cl to 1 Ni and 1 Si"}, "after": {"eV_against_the_top_on_the_structures_mesh": -0.88, "parting_Si2–Cl4_Å": 4.54, "bonded": "H to 1 Ni; Cl to 1 Si"}}, "at_the_top": {"bonds_to_the_slab_Å": {"Cl4–Ni(s)": [2.54], "Cl4–Si(s)": [2.64]}, "own_bonds_Å": {"Cl1–Si2": 2.1, "Si2–H3": 1.59, "Si2–Cl4": 2.5, "Si2–Cl5": 2.13}, "bader_charge_e": -0.57, "bader_charges_e": {"Cl1": -0.74, "Si2": 1.95, "H3": -0.5, "Cl4": -0.56, "Cl5": -0.72}, "work_function_eV": {"the_layer_alone": 3.34, "with_it": 3.79}, "wavenumbers_cm-1": "167i 41 48 71 86 90 121 148 162 188 408 468 610 700 1416", "to_the_nearest_spectators_Å": ["Cl1–H(l) 2.93", "Si2–H(l) 2.94"]}}, "notes": ["Some of the clean face's values are from a cell of another width.", "In RPBE the reactant lies above the free molecule at this structure, so barriers and rates from that state mean little there."], "run_times": ["a search for a fragment's layers with the learned potential PET-MAD (228 atoms): 4,192 s on 16 vCPUs (AMD EPYC).", "anneals by molecular dynamics, and relaxations with a learned potential, and not DFT (174 atoms): 88 s on one shared H100.", "relaxations with a learned potential, and not DFT (174 atoms): 2 s on one shared H100.", "rev-vdW-DF2 relaxation of a slab in our DFT code, 4 runs (174 atoms): 318 to 653 s each on 16 vCPUs (AMD EPYC).", "rev-vdW-DF2 single point on a slab in our DFT code, with a search for lower electronic states, 3 runs (174 to 179 atoms): 90 to 1,047 s each on 16 vCPUs (AMD EPYC).", "a search for a fragment's poses with the learned potential PET-MAD (125 atoms): 744 s on 16 vCPUs (Intel Xeon).", "a search for a step's saddles with the learned potential PET-MAD, 2 runs (125 to 179 atoms): 2,302 to 4,288 s each on 16 vCPUs (Intel Xeon).", "a search for a fragment's poses among spectators with the learned potential PET-MAD (179 atoms): 1,141 s on 16 vCPUs (Intel Xeon).", "rev-vdW-DF2 search for a saddle and its ends in our DFT code, with the learned potential PET-MAD choosing the steps (179 atoms): 3,672 s on 16 vCPUs (Intel Xeon).", "r²SCAN+rVV10 single point on a slab in our DFT code, with a search for lower electronic states, 2 runs (174 to 179 atoms): 481 to 541 s each on 16 vCPUs (AMD EPYC, Intel Xeon).", "optB88-vdW single point on a slab in our DFT code, with a search for lower electronic states, 2 runs (174 to 179 atoms): 154 to 155 s each on 16 vCPUs (AMD EPYC, Intel Xeon).", "RPBE single point on a slab in our DFT code, with a search for lower electronic states, 2 runs (174 to 179 atoms): 82 to 115 s each on 16 vCPUs (AMD EPYC).", "rev-vdW-DF2 force constants of an adsorbate by finite differences in our DFT code (179 atoms): 818 s on 16 vCPUs (AMD EPYC)."]}